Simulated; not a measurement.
{"formula": "Co5Sn7", "space_group": "I4mm", "property": "surface energy and work function", "of": {"face": "(1 0 1)", "terminations": ["2 Sn, with Co at 0.23 Å beneath it as cut", "2 Sn, with Co at 1.14 Å beneath it as cut"]}, "method": {"name": "r²SCAN on a slab", "program": "dft", "known_error": "In our r²SCAN tests on four faces of Fe and Ni, work functions were 0.25 to 1.0 eV too low, and Fe's mean surface energy matched measurement; other magnets' are untested."}, "notes": ["The slab was started in the crystal's magnetic order, and no other was tried at the face.", "The surface stress is rough: in our test on one face of a metal, it went from 0.8 to 1.9 N/m with the mesh and the thickness.", "The moments are sizes, for each element's outermost atoms, however deep those lie. Each is within a sphere whose radius is about 0.4 of its atom's shortest bond, so a change in that bond at the face changes the value by that alone.", "The cut breaks 16.4 Co–Sn (2.52 to 2.79 Å) and 11.7 Sn–Sn (3.01 to 3.23 Å) bonds per nm², for the two new faces together.", "The slab's two sides differ, so its energy and stress are their means, and any pair of numbers is in the order of the terminations.", "The slab is bare and stoichiometric. A learned potential (PET-OMat) chose its cut and starting positions, from which r²SCAN relaxed it, with its middle held. A reconstruction may have been missed, and no other thickness was tried.", "The values leave out spin–orbit coupling.", "The remaining notes are on the crystal's structure and ground state.", "r²SCAN puts the magnetic metals Cr, Fe and Co too low in energy beside many of their compounds, so one that has been made can seem unstable, most of all where that element is among its competing phases. r²SCAN puts grey tin, the reference for Sn, about 0.1 eV per atom too far below white tin, the metal (against the real difference in Mehl et al., arXiv:2010.07168). So a metal's formation energy can be about 0.1 eV too high for each Sn atom, as our fit to measured intermetallics also finds, with a wide scatter. That changes its energy above the hull only where elemental Sn is a competing phase.", "r²SCAN can give a metal moments that are too large, or that the real one lacks, and can choose the wrong order."], "caution": "Some of these results are doubtful; see the notes after them.", "values": {"mean_surface_energy_J_per_m2": 0.94, "work_function_eV": [4.5, 4.63], "mean_tensile_surface_stress_averaged_over_directions_N_per_m": 0.6, "outer_atoms_move_out_from_slab_middle_A": [{"Sn": {"least": 0.1, "greatest": 0.25}}, {"Sn": 0.06}], "moment_within_spheres_of_topmost_atoms_μB": [{"Co": 1.87}, {"Co": 1.55}], "their_moment_within_spheres_in_the_crystal_μB": [{"Co": 0.86}, {"Co": 0.5}]}, "structure": {"cell": {"a": 8.245, "c": 6.248}, "sites": [["Co", "2a", 0, 0, 0], ["Co", "8d", 0.2335, 0, 0.3111], ["Sn", "2a", 0, 0, 0.5974], ["Sn", "4b", 0, 0.5, 0.0859], ["Sn", "8c", 0.2142, 0.2142, 0.986]], "relaxed_in": "r²SCAN", "starting_structure": "a calculated one from the Alexandria database", "slab": {"atoms": 72, "thickness_A": 14.9, "surface_cell": {"a": 8.24, "b": 10.34, "gamma": 90.0}}}, "ground_state": {"method": "r²SCAN", "program": "dft", "energy_above_hull_meV_per_atom": 80, "magnetic_order": "antiferromagnetic"}, "notes_on_the_results": {"notes": ["Another cut of this face, which the learned potential puts about as low or lower, wasn't calculated to the end or failed a check."]}, "run_times": {"this_property": ["The learned potential PET-OMat, first guess at the structure, which DFT may not use (24 atoms): 7 s on 4 vCPUs (Intel Xeon).", "The learned potential PET-OMat, screening and relaxations of candidate slabs, 4 runs (at most 96 atoms): from 50 s (1 face) to 3.2 min (8 faces) on 16 vCPUs (AMD EPYC), summing to 6.4 min.", "r²SCAN relaxation in a fixed cell, 6 runs (spin-polarised, cell with vacuum): from 4.7 min (48 atoms, 24 k-points, 7 steps) to 28 min (96 atoms, 15 k-points, 7 steps) on 16 vCPUs (AMD EPYC), summing to 71 min.", "r²SCAN single point, 10 runs (spin-polarised): from 2.9 min (24 atoms, 504 k-points) to 17 min (96 atoms, 35 k-points, cell with vacuum) on 16 vCPUs (AMD EPYC), summing to 73 min.", "Together these used 40 vCPU-hours.", "These runs were for 6 cuts of its faces together."]}}